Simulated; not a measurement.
{"formula": "Ir2B3", "space_group": "C2/m", "property": "electric field gradients and quadrupole couplings", "method": {"name": "r²SCAN", "program": "dft", "known_error": "These runs use's own PAW data, which differ from the ground state's."}, "notes": ["The gradients are for atoms at rest. Vzz is the tensor's principal value of largest size. A coupling is the size of eQVzz/h, for the isotope's tabulated quadrupole moment Q (Stone, IAEA, INDC(NDS)-0833, 2021). A site's number counts its element's sites in the structure's order.", "Spin–orbit coupling is left out, which can move the gradients at and beside Ir. In our tests it moved some heavy elements' by next to nothing, and Bi's in Bi₂Se₃ by over half."], "values": {"sites": {"Ir1": {"Vzz_1e21_V_per_m2": -8.15, "asymmetry": 0.19, "Vzz_axis": "at 26° to its shortest bond (to B)", "isotope": "191Ir", "quadrupole_coupling_size_MHz": 161, "highest_NQR_line_MHz": 80.8}, "Ir2": {"Vzz_1e21_V_per_m2": -2.97, "asymmetry": 0.14, "Vzz_axis": "towards a neighbouring B", "isotope": "191Ir", "quadrupole_coupling_size_MHz": 58.7, "highest_NQR_line_MHz": 29.4}, "B1": {"Vzz_1e21_V_per_m2": -1.07, "asymmetry": 0.78, "isotope": "11B", "quadrupole_coupling_size_MHz": 1.05, "highest_NQR_line_MHz": 0.578}, "B2": {"Vzz_1e21_V_per_m2": 1.3, "asymmetry": 0.03, "isotope": "11B", "quadrupole_coupling_size_MHz": 1.28, "highest_NQR_line_MHz": 0.64}, "B3": {"Vzz_1e21_V_per_m2": -0.8, "asymmetry": 0.2, "isotope": "11B", "quadrupole_coupling_size_MHz": 0.789, "highest_NQR_line_MHz": 0.397}}}, "structure": {"cell": {"a": 10.423, "b": 3.157, "c": 6.126, "beta": 90.39}, "sites": [["Ir", "4i", 0.1026, 0, 0.1456], ["Ir", "4i", 0.3591, 0, 0.2984], ["B", "4i", 0.1735, 0, 0.4748], ["B", "4i", 0.2628, 0, 0.9287], ["B", "4i", 0.442, 0, 0.6169]], "relaxed_in": "r²SCAN", "starting_structure": "a calculated one from the Materials Project"}, "ground_state": {"method": "r²SCAN", "program": "dft", "energy_above_hull_meV_per_atom": 105, "magnetic_order": "none"}, "notes_on_the_results": {"notes": ["By Löwdin's projections in the DFT code, Ir1's d orbitals hold 7.80 electrons, and dxy + dx²−y² − (dxz + dyz)/2 − dz² is +0.13, with z along the axis of Vzz; Ir2's d orbitals hold 7.78 electrons, and dxy + dx²−y² − (dxz + dyz)/2 − dz² is +0.23, with z along the axis of Vzz. These counts move charge from anions to cations, so they compare only between sites with like neighbours, and to about 0.03 electron. A positive imbalance makes Vzz more positive, but uneven p orbitals, which aren't counted, often outweigh it.", "The gradient at Ir1 and Ir2 is less sure than the known error says.", "At B1, B2 and B3, a coarser mesh of k-points may change the gradient by up to a quarter, or by 0.04 × 10²¹ V/m² where it is small.", "The remaining notes are on the crystal's structure and ground state.", "Another structure of this formula, one from Alexandria in space group P6_3/mmc, lies 41 meV per atom below the crystal."]}, "run_times": {"this_property": ["r²SCAN single point with electric field gradients (10 atoms, 4,200 k-points): 53 s on 16 vCPUs (Intel Xeon).", "r²SCAN single point with electric field gradients on a coarser k-mesh as a check (10 atoms, 1,920 k-points): 85 s on 4 vCPUs (Intel Xeon).", "r²SCAN single point (10 atoms, 864 k-points): 10 s on 16 vCPUs (AMD EPYC).", "Together these used 22 vCPU-minutes."]}}